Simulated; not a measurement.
{"formula": "AgAlS2", "space_group": "I-42d", "property": "refractive index and optical absorption", "method": {"name": "r²SCAN by independent particles, moved to HSE06's gap, without excitons, local fields, phonons or spin–orbit coupling", "program": "dft", "known_error": "In our tests on 54 crystals with direct gaps over 1.2 eV, it missed the refractive index measured below the gap by 3% on average, while Abbe numbers were about a quarter too high, and absorption near the edge was often only half the measured."}, "notes": ["The onsets share the error of HSE06's gap. In our tests on 80 compounds of Cu or Ag, HSE06 missed the measured gap by 0.35 eV on average, and was usually too narrow.", "The remaining notes are on the crystal's structure and ground state.", "r²SCAN puts Cu's and Ag's filled d levels too high, so such a compound's gap is typically 0.6 to 1.1 eV too narrow, and can close."], "values": {"refractive_index_at_long_wavelengths": 2.27, "electronic_permittivity": 5.13, "refractive_index_at_589_nm": 2.36, "refractive_index_at_589_nm_by_polarisation": {"across c": 2.38, "along c": 2.31}, "birefringence_at_long_wavelengths": 0.058, "birefringence_at_589_nm": 0.064, "abbe_number": 19, "onset_of_direct_absorption_at_1_per_μm_eV": 3.35, "onset_above_band_gap_eV": 0.19, "onset_of_direct_absorption_at_10_per_μm_eV": 4.55, "direct_absorption_at_589_nm_per_μm": 0, "efficiency_of_an_ideal_solar_cell_0.5_μm_thick_by_direct_absorption_percent": 2.2}, "measured": ["Measured: refractive index 2.3 (chalcopyrite)."], "structure": {"cell": {"a": 5.731, "c": 10.342}, "sites": [["Ag", "4a", 0, 0, 0], ["Al", "4b", 0, 0, 0.5], ["S", "8d", 0.2952, 0.25, 0.125]], "relaxed_in": "r²SCAN", "starting_structure": "a measured one from the Crystallography Open Database"}, "ground_state": {"method": "r²SCAN", "program": "dft", "energy_above_hull_meV_per_atom": 0, "magnetic_order": "none"}, "notes_on_the_results": {"notes": ["Every transition is moved up by 0.64 eV, which makes the least direct gap 3.16 eV, as in HSE06. That is also its band gap, to within 0.02 eV.", "The transition across r²SCAN's least direct gap, at Γ, is allowed: its Kane energy 2|p|²/m is 1.9 eV, as a mean over polarisations (0.00 across c and 5.6 along c).", "Some polarisation reaches 1 per μm at 3.19 eV, and at 3.46 eV all of them do, a spread of 0.27 eV. By axis, it is first reached at 3.46 eV across c and 3.19 eV along c.", "Up to 10 eV, the mean ε₂, smoothed, has peaks of 7.1 at 6.7 eV and 9.0 at 8.2 eV.", "Sunlight (AM1.5G) offers 1.2 mA/cm² above the band gap of 3.16 eV, of which a film 500 nm thick on a mirror, with no reflection at its front, absorbs 0.8. With only the radiative loss of a perfect absorber with that gap, a film's efficiency would be 2.2%."]}, "run_times": {"this_property": ["HSE06 single point with band energies (8 atoms, 75 k-points, bands at 2 k-points): 25 s on 16 vCPUs (AMD EPYC).", "r²SCAN single point with independent-particle optics, 2 runs (8 atoms, 5×5×5 k-mesh): 6 s (1 k-point for the optics, 16 empty bands) and 33 s (33 empty bands) on 4 vCPUs (AMD EPYC).", "Together these used 9.3 vCPU-minutes."]}}